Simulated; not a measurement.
{"formula": "AuSnTe", "space_group": "P2_13", "property": "band gap", "method": {"name": "HSE06, without phonons or spin–orbit coupling, but for the values that name the coupling", "program": "dft", "known_error": "In our tests HSE06 closed several narrow gaps, of up to 0.3 eV, and an optical one of 0.75 eV. A zero can also be false where the real crystal has a lower symmetry."}, "notes": ["The calculation keeps the crystal's symmetry, so it could miss a gap that needs orbitals or charges to order, or atoms to pair."], "caution": "The crystal's structure or ground state is in some doubt; see the notes after the results.", "structure": {"cell": {"a": 6.768}, "sites": [["Au", "4a", 0.259, 0.259, 0.259], ["Sn", "4a", 0.8714, 0.8714, 0.8714], ["Te", "4a", 0.6219, 0.6219, 0.6219]], "relaxed_in": "r²SCAN+rVV10", "starting_structure": "a guess, made by putting other elements into another crystal's structure, and relaxing or resizing it with learned potentials"}, "values": {"band_gap_eV": 0.0, "band_gap_with_spin_orbit_eV": 0.0}, "ground_state": {"method": "r²SCAN+rVV10", "program": "dft", "energy_above_hull_meV_per_atom": 0, "band_gap_eV": 0.0, "band_gap_with_spin_orbit_eV": 0.0, "magnetic_order": "none"}, "notes_on_the_results": {"notes": ["When HSE06 is made self-consistent with spin–orbit coupling, there is still no gap.", "The remaining notes are on the crystal's structure and ground state.", "Learned potentials relaxed some other structures of this formula and put them higher, and DFT didn't calculate them, so one may still be lower."]}, "run_times": {"this_property": ["HSE06 single point with band energies (12 atoms, 54 k-points, bands at 3 k-points): 61 s on 16 vCPUs (Intel Xeon).", "r²SCAN+SOC single point with band energies (12 atoms, 5×5×5 k-mesh, with a search for the band edges over many further k-points): 9 s on 16 vCPUs (AMD EPYC).", "HSE06+SOC single point with band energies (12 atoms, 54 k-points, bands at 2 k-points): 13 min on 16 vCPUs (Intel Xeon).", "r²SCAN single point, 2 runs (12 atoms): 9 s (32 k-points) and 39 s (432 k-points) on 4 vCPUs (Intel Xeon).", "r²SCAN single point with band energies (12 atoms, 128 k-points, bands at 58 k-points): 12 s on 16 vCPUs (AMD EPYC).", "Together these used 3.9 vCPU-hours."]}}